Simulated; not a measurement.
{"formula": "MnFe3Sb2(PO4)6", "space_group": "P1", "property": "band gap and magnetic moments under pressure", "method": {"name": "r²SCAN+U (U = 1.7 eV on Mn and 2.5 eV on Fe), from cells of slightly less and more volume with the shape and atoms relaxed, at 0 K", "program": "dft", "known_error": "In our tests of r²SCAN on nine mostly stiff crystals without moments, the gap's dE/d ln V was on average 1.0 eV from the measured one and its dE/dP 7 meV per GPa, though a soft crystal's error per GPa can be many times that, and those tests say nothing of a magnet's slopes."}, "notes": ["The slopes leave out spin–orbit coupling, which can change them.", "The remaining notes are on the crystal's structure and ground state.", "In our tests on oxides, the gap in r²SCAN with a U missed measured ones by 0.5 eV on average, and was about as often too wide as too narrow.", "r²SCAN+U can choose the wrong magnetic order, or give one to a crystal that really has none.", "With a U, an order of the d orbitals can distort a crystal far more than it really does."], "caution": "The crystal's structure or ground state is in some doubt; see the notes after the results.", "values": {"gap_slope_with_pressure_meV_per_GPa": 37.7, "gap_slope_with_log_volume_eV": -1.85, "least_direct_gap_slope_with_log_volume_eV": -1.63, "log_moment_slope_with_log_volume": 0.01, "hydrostatic_bulk_modulus_GPa": 49.2}, "structure": {"cell": {"a": 8.44, "b": 8.542, "c": 8.697, "alpha": 115.45, "beta": 90.6, "gamma": 119.53}, "sites": [["Mn", "1a", 0, 0, 0], ["Fe", "1a", 0.1501, 0.2968, 0.5564], ["Fe", "1a", 0.4786, 0.9349, 0.479], ["Fe", "1a", 0.6917, 0.3597, 0.0641], ["Sb", "1a", 0.2927, 0.5882, 0.9802], ["Sb", "1a", 0.8085, 0.6156, 0.4831], ["P", "1a", 0.0842, 0.4592, 0.2875], ["P", "1a", 0.3033, 0.1636, 0.8041], ["P", "1a", 0.3828, 0.1734, 0.3101], ["P", "1a", 0.5959, 0.8796, 0.8093], ["P", "1a", 0.7859, 0.8506, 0.2721], ["P", "1a", 0.8615, 0.4059, 0.7401], ["O", "1a", 0.0705, 0.3101, 0.1025], ["O", "1a", 0.0764, 0.4716, 0.759], ["O", "1a", 0.1112, 0.4058, 0.4263], ["O", "1a", 0.1311, 0.9944, 0.8208], ["O", "1a", 0.2133, 0.0606, 0.1525], ["O", "1a", 0.2288, 0.6815, 0.3379], ["O", "1a", 0.2415, 0.3055, 0.7831], ["O", "1a", 0.3588, 0.2949, 0.4878], ["O", "1a", 0.3608, 0.0681, 0.6457], ["O", "1a", 0.4313, 0.0254, 0.3113], ["O", "1a", 0.4562, 0.6964, 0.8416], ["O", "1a", 0.4616, 0.3233, 0.9779], ["O", "1a", 0.5123, 0.8153, 0.6214], ["O", "1a", 0.5616, 0.3522, 0.2956], ["O", "1a", 0.5906, 0.8083, 0.2885], ["O", "1a", 0.6155, 0.0776, 0.9509], ["O", "1a", 0.7354, 0.1777, 0.6114], ["O", "1a", 0.7867, 0.8971, 0.82], ["O", "1a", 0.7884, 0.6583, 0.2397], ["O", "1a", 0.8268, 0.8974, 0.1216], ["O", "1a", 0.8358, 0.5321, 0.671], ["O", "1a", 0.8459, 0.469, 0.9289], ["O", "1a", 0.8859, 0.4386, 0.2844], ["O", "1a", 0.9434, 0.0236, 0.4481]], "relaxed_in": "r²SCAN+U (U = 1.7 eV on Mn and 2.5 eV on Fe)", "starting_structure": "a calculated one from the Materials Project"}, "ground_state": {"method": "r²SCAN+U", "program": "dft", "energy_above_hull_meV_per_atom": 57, "band_gap_eV": 2.0, "band_gap_with_spin_orbit_eV": 2.0, "magnetic_order": "ferrimagnetic", "kind_of_order_is_decided_in_this_method": false}, "notes_on_the_results": {"notes": ["With 2% less and more volume (steps of 0.02 in ln V), and the shape and atoms relaxed, in the same magnetic order, the pressure changes by +0.97 and −1.00 GPa, which is a bulk modulus of 49.2 GPa. Each 1% of volume changes a by 0.32%, b by 0.46% and c by 0.13%, and the angles too.", "The r²SCAN+U gap changes by +34 meV when squeezed and by −40 meV when stretched, so dE/d ln V is −1.85 eV and dE/dP is 37.7 meV per GPa.", "The least direct gap changes by +30 meV when squeezed and by −35 meV when stretched, so its dE/d ln V is −1.63 eV and its dE/dP is 33.1 meV per GPa.", "The integral of the spin density's size, which is 0.53 μB per atom, changes by −0.03% when squeezed and by +0.03% when stretched, so d ln m/d ln V is 0.01. The net moment doesn't change.", "The remaining notes are on the crystal's structure and ground state.", "The crystal's relaxation began in space group R3 with 36 atoms in the primitive cell, and didn't keep that symmetry.", "The magnetic order is undecided, since the lowest states are too close to rank with confidence."]}, "run_times": {"this_property": ["r²SCAN+U relaxation in a fixed cell, 11 runs (36 atoms, 100 k-points, spin-polarised): from 4.0 min (5 steps) to 8.8 min (6 steps) on 16 vCPUs, summing to 61 min.", "r²SCAN+U single point with band energies, 3 runs (36 atoms, 100 k-points, bands at 51 k-points, spin-polarised): 88 s to 1.9 min each on 16 vCPUs (AMD EPYC), summing to 4.9 min.", "Together these used 18 vCPU-hours."]}}